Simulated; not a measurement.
{"formula": "SnGeO4", "space_group": "I4_1md", "property": "point defect", "of": {"defect": "Al on Sn's site"}, "method": {"name": "HSE06 supercell at one k-point, with the atoms held where r²SCAN left them after a search in PBEsol, and corrected for its size", "program": "VASP 6.6.1, with our DFT code for the band gap and the permittivities, and pydefect 0.10.1 for the correction", "known_error": "Only two deep acceptors' levels were checked, which were 0.06 and 0.13 eV deeper than measured; it binds localised holes less deeply than our study in r²SCAN, by up to 2 eV in the widest gaps."}, "notes": ["Charges from +1 to −1 were calculated, in a supercell of 96 atoms whose images lie 11.0 Å apart. There, at one mean-value k-point, away from Γ, VASP relaxed nine defect structures with PBEsol, and then, with r²SCAN, the best at each charge that the defect held. A relaxation stops, often at its first step in the second functional, once it is predicted to gain under 4 meV more in the first or 8 meV in the second, and that gain is counted. One that runs out of steps may have up to 50 meV left. The size correction (after Kumagai and Oba) uses a static permittivity of 10.1 to 17.8 by axis.", "Only the nearest neighbours are listed, so longer bonds may be left out.", "The remaining notes are on the crystal's structure and ground state.", "The gap of an oxide of Zn, Cd, In or tetravalent Sn in r²SCAN is often half the real one."], "caution": "Some of these results are doubtful; see the notes after them.", "structure": {"cell": {"a": 6.506, "c": 6.074}, "sites": [["Sn", "4a", 0, 0, 0], ["Ge", "4a", 0, 0, 0.497], ["O", "8b", 0, 0.1902, 0.2671], ["O", "8b", 0, 0.1944, 0.7327]], "relaxed_in": "r²SCAN", "starting_structure": "a calculated one from the Alexandria database"}, "values": {"host_band_gap_eV": 3.06, "stable_charges": [0, -1], "further_charges_may_be_stable": true, "transition_levels": [{"charges": "0/-1", "above_valence_band_eV": null, "below_conduction_band_eV": null}]}, "ground_state": {"method": "r²SCAN", "program": "our DFT code", "energy_above_hull_meV_per_atom": 50, "magnetic_order": "none"}, "notes_on_the_results": {"notes": ["VASP then ran HSE06 on two of the defect's structures and on the perfect cell, with the atoms held. Those are the states that were stable in r²SCAN or might become so, and the hybrid hasn't tested any other charge. The valence-band top is the perfect cell's highest level, moved by r²SCAN's step from its k-point to the true top, and the gap of 3.1 eV is HSE06's by our DFT code. These values leave out spin–orbit coupling, which hardly changes the ground state's gap.", "As the Fermi level rises through the gap, the defect's charge goes from 0 to −1. (0/−1) isn't settled: at a charge of 0, the study in r²SCAN, with self-interaction taken out, traps its hole, and the hybrid binds it less than that study does, and by under 0.6 eV if at all, on a structure from that study. It isn't known whether the defect can turn positive.", "Counting from the valence-band top, the study from r²SCAN's energies, in the same gap, has (0/−1) at 0.93 eV. That study's energy at a charge of 0 isn't plain r²SCAN's, whose self-interaction tends to spread a carrier. The trapped hole's energy is taken from its orbital, as calculated in the same structure without that carrier.", "At a charge of −1, it has 6 O at 1.91 to 1.96 Å, where Sn had 6 O at 2.02 to 2.06 Å.", "With self-interaction taken out, the study in r²SCAN traps a hole 0.93 eV from the valence-band top, at a charge of 0. Methods can differ by half an eV or more on such a carrier, even on one structure.", "These further numbers aren't settled. A state at a charge of 0 isn't counted, since a carrier is bound less than in r²SCAN with its self-interaction taken out. If it is counted, then by HSE06's own states, at 0 and −1, (0/−1) lies 0.56 eV above the valence-band top.", "No starting structure put a second hole into the first one's distortion, so a state with two may lie lower than any here, which would deepen its level or add one.", "HSE06 often makes so wide a gap too narrow, by a few tenths of an eV or, in the widest, by over 2 eV, so levels may lie further from one edge or both than is given, and one just inside the true gap may be missed."]}, "run_times": {"this_property": ["Our DFT code, r²SCAN single point (12 atoms, 4×4×4 k-mesh): 8 s on 4 vCPUs (AMD EPYC).", "Our DFT code, HSE06 single point (12 atoms, 4×4×4 k-mesh): 16 s on 16 vCPUs (AMD EPYC).", "Our DFT code, r²SCAN single point with band energies (12 atoms, 192 k-points, bands at 4 k-points): 11 s on 4 vCPUs (AMD EPYC).", "Our DFT code, r²SCAN DFPT Γ-point phonons, permittivity and Born charges with their ground state (12 atoms, 5×5×5 k-mesh, further k-points of its own for the field's response): 35 s on 16 vCPUs (AMD EPYC).", "pydefect, finite-size charge corrections, 18 runs: 2 to 3 s each on 4 vCPUs (Intel Xeon), summing to 38 s.", "Its runs, timed or not, include those on the perfect crystal, and the semilocal search for the defect's structures."]}}